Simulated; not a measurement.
{"formula": "Ag6Zn5Al", "space_group": "Cmmm", "property": "optical response and colour of a metal", "method": {"name": "r²SCAN", "program": "dft", "known_error": "In our tests on 21 metals, its reflectance near 633 nm missed the measured one by 4 percentage points in the median, but by 19 to 28 in copper, TiN and AuAl₂, and in an earlier test by 38 in VN."}, "notes": ["The spectrum is that of independent particles, without local fields or spin–orbit coupling. The free electrons' damping isn't calculated, but taken as 0.1 eV. The transitions between bands are smeared by 0.1 eV, and their lifetimes, which would smooth peaks and dips, are left out.", "A reflectance is a flat surface's at normal incidence, and the colour is that of its mirror reflection in daylight. They and ε are means over polarisations. The film is free-standing and has that mean ε, and the sunlight is AM1.5G. The sphere is far smaller than the wavelength, and a value for a range is a mean over photon energy. The dip is the lowest clear local minimum from 390 to 750 nm, and its place is only rough.", "r²SCAN puts the filled d bands of Ag too high, so any transitions from them begin too low, in a true metal by some tenths of an eV.", "The lowest plasmon is taken as the first energy at which ε₁ rises through zero with an ε₂ under 2, or under 5 if that zero is sharp. The strongest peak of energy loss can lie far higher. Over 8 eV ε₁ often grazes zero, so the plasmon can be many eV wide, and another zero could have counted. Its energy hasn't been tested against measurement."], "values": {"unscreened_plasma_energy_of_free_electrons_eV": 8.59, "least_unscreened_plasma_energy_over_polarisations_eV": 8.37, "polarisation_of_plasmon_and_onset": "none, as they are those of the mean ε", "lowest_plasmon_eV": 10.99, "interband_onset_eV": null, "reflectance_percent": {"450 nm": 61, "550 nm": 58, "633 nm": 57, "650 nm": 60}, "permittivity_at_633_nm": {"ε1": -5.7, "ε2": 10}, "dip_in_reflectance": {"wavelength_nm": 610, "reflectance_percent": 56}, "interband_ε2": {"0.5 eV": 31, "0.75 eV": 7.8, "1 eV": 3.2, "1.25 eV": 1.7, "1.5 eV": 1.7, "2 eV": 11, "3 eV": 12, "5 eV": 2.8}, "plasmonic_quality_−ε1/ε2_at_633_nm": 0.54, "colour_CIELAB": {"L*": 81, "a*": 0, "b*": -3, "C*": 3}, "sunlight_absorbed_by_an_opaque_piece_percent": 21, "daylight_through_a_10_nm_film_percent": 29, "width_of_hyperbolic_range_eV": 0.0, "absorption_of_a_small_sphere_in_water_um2_per_um3": {"400 to 700 nm": 18, "700 to 1350 nm": 1.6}, "mean_interband_ε2_from_800_to_2500_nm": 6.2}, "structure": {"cell": {"a": 4.415, "b": 13.247, "c": 6.389}, "sites": [["Ag", "4k", 0, 0, 0.2473], ["Ag", "8n", 0, 0.3328, 0.2505], ["Zn", "2b", 0.5, 0, 0], ["Zn", "4i", 0, 0.1673, 0], ["Zn", "4j", 0, 0.1658, 0.5], ["Al", "2c", 0.5, 0, 0.5]], "relaxed_in": "r²SCAN", "starting_structure": "a calculated one from the Alexandria database"}, "ground_state": {"method": "r²SCAN", "program": "dft", "energy_above_hull_meV_per_atom": 20, "magnetic_order": "none"}, "notes_on_the_results": {"notes": ["The free electrons' plasma energy is 8.59 eV (8.8 along a, 8.4 along b and 8.6 along c). The mean ε₁ first rises through zero at 7.41 eV, but with an ε₂ of 2.3 that is too damped to count as a plasmon. With such a loss a zero counts only if its width is under a fifth of its energy, and this one's width is 5.87 eV. The lowest zero that is sharp, or has little loss, is the plasmon at 10.99 eV.", "Up to 8 eV, the mean ε₂ of the transitions between bands has a local peak of 14 at 2.4 eV. It is already over 1 at 0.3 eV, the lowest energy that is looked at, so no onset is given. A clear window, in which it stays under 1 just above the plasmon, is looked for only where the plasmon lies under 5 eV.", "At 633 nm, depending on the polarisation, it reflects 57% along a, 59% along b and 56% along c, a contrast of 3 points.", "Between 0.5 and 5 eV, a small sphere of it in water absorbs with its most prominent peak at 4.87 eV, where its cross-section for each volume is 182 μm² per μm³ and ε is −3.2 + 2.7i. The sphere's plasmon needs ε₁ near −3.5 and a small ε₂.", "From 7.38 eV to 7.49 eV, ε₁ is negative for one polarisation and positive for another. But to count as hyperbolic it has to be larger in size than ε₂ in both, and no such range is 0.05 eV wide. Within that stretch it comes nearest at 7.42 eV, where ε is 0.04 + 2.3i along a, 0.03 + 2.3i along b and −0.04 + 2.3i along c."]}, "run_times": {"this_property": ["r²SCAN single point with independent-particle optics (12 atoms, 320 k-points, 80-point k-mesh for the optics, 148 bands, k·p interpolation between the k-points): 97 s on 4 vCPUs (AMD EPYC)."]}}